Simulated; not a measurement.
{"film": "amorphous Ta₂O₅", "guest": "Ni", "charge": "+2", "method": "Plane-wave PAW DFT in our DFT code, at Γ, in fixed periodic cells with one added atom of the guest. Many starts were proposed by a learned potential, and r²SCAN found every structure here, with a cutoff of 330 eV, coarse grids and a held total spin. Energies are single points at those structures, with a free spin and the program's search for lower electronic states, in r²SCAN, r²SCAN+rVV10 and PBEsol at 570 eV, and in HSE06 and DD-PBE0 at 510 eV. (The cutoffs are smooth, and the program's warnings quote their upper ends, 10% higher.) Another method may prefer another site, spin or path than r²SCAN's. DD-PBE0 is PBE0 with 1/ε∞ of exact exchange, here 0.23. A full shell with a wide gap was tested for a magnetic state only in r²SCAN. There is no spin–orbit coupling, and no thermal or zero-point term. A cell's highest filled and lowest empty Kohn–Sham levels are given where they lie at the guest, shifted for its images, which can put them outside the gap.", "cells": "The film is modelled by 6 periodic cells, with no surface, which were chosen from 8 for a low energy and a wide gap. First the learned potential PET-MAD-S 1.6 quenched them from the melt at a median rate of about 70 K/ps, with springs to keep hot anions from pairing. r²SCAN, in an earlier build of our DFT code, then aged each by keeping whichever of over 100 local disturbances lowered it, and r²SCAN+rVV10 relaxed it to zero stress. This record uses 3 of them.", "check_against_measurements": "This film and charge haven't been checked. In the method's main check, which it missed, singly charged ions' barriers in SiO₂ and As₂Se₃ were about a quarter too low. Six looser comparisons were from 56% too low to 31% too high, and four disputed or doubtful measurements were missed by factors of 2 to 9.", "known_errors": "Cells' barriers scatter by a median 21% of their mean. A missed chain leaves a barrier too high, and a missed site too low. Searched twice as hard from another seed, 11 barriers under 2.8 eV moved by a mean of 7% (37% at worst). Higher ones are usually too high: 11 moved by a mean of 12% (39% at worst), mostly downwards. The RPA, at r²SCAN's structures, differed from 113 full shells' barriers by a mean of 4%, and VASP's r²SCAN from 14 barriers by 1%. In cells four times as large, 9 barriers at charge +1 moved by a mean of 1.4%, and 3 other saddles weren't found again. Real films have rarer and deeper traps, and other defects, than a few small cells do.", "film_alone": {"atoms_in_a_cell": {"O": 75, "Ta": 30}, "density_g_per_cm3": 7.82, "r²SCAN_permittivity_at_Γ_as_a_median_of_three_cells": {"static": 22.33, "optical": 4.35}, "gap_at_Γ_eV": {"r²SCAN": 3.74, "r²SCAN+rVV10": 3.73, "PBEsol": 3.27, "HSE06": 4.81, "DD-PBE0": 5.39}}, "definitions": "A cell's barrier is the highest top on the lowest chain of hops found that takes the guest from its lowest site to a site at least 10 Å away, and counts from the lowest site. The search, in r²SCAN, pulled the guest from the low sites in many directions, ran elastic bands between some of them, converged the saddles that mattered, and relaxed to both sides of each. The other methods were run only at the first site and r²SCAN's one or two highest tops, so they can miss their own highest. It's that atom's own barrier, with no field and no other defect. The charge is the whole cell's, and the barrier has no correction for its images. The film's strain energy is that of its atoms as they stand, with the guest taken away, over the untouched film. Its lasting change compares the last site with the first, each emptied and relaxed. Two of the film's atoms count as bonded up to 0.33 Å over their covalent radii's sum, unless both are Si, Ge, B or P and they share two or more N, O or C neighbours. A bond is listed as broken or made only if their distance also changes by over 0.5 Å, and a metal's contacts with metals, Si or Ge aren't listed.", "this_charge's_mean_energy_over_the_stablest_at_mid-gap_eV": {"r²SCAN": 0.0, "HSE06": 0.0}, "mean_barrier_eV": {"r²SCAN": 1.51, "r²SCAN+rVV10": 1.51, "PBEsol": 1.43, "HSE06": 1.54, "DD-PBE0": 1.53}, "methods_spread_percent_of_r²SCAN's": 7, "methods_agree_on_the_cells'_order": false, "rates": {"about": "log₁₀ of the rate a second of such a move, from each method's mean barrier, with an assumed prefactor of 10¹³ a second, no field, and the film and the charge unchanged. An error of 0.2 eV is 1.5 powers of ten at 400 °C.", "100 °C": {"r²SCAN": -7.4, "r²SCAN+rVV10": -7.4, "PBEsol": -6.3, "HSE06": -7.8, "DD-PBE0": -7.7, "r²SCAN's_slowest_and_fastest_cells": [-9.5, -6.1]}, "400 °C": {"r²SCAN": 1.7, "r²SCAN+rVV10": 1.7, "PBEsol": 2.3, "HSE06": 1.5, "DD-PBE0": 1.5, "r²SCAN's_slowest_and_fastest_cells": [0.5, 2.4]}}, "by_cell": {"cell 1": {"search": "258 pulls and 12 bands met 87 sites and 15 converged saddles, in 5,743 force calls, of which the last 3,824 gained little or nothing.", "barrier_eV": {"r²SCAN": 1.45, "r²SCAN+rVV10": 1.44, "PBEsol": 1.57, "HSE06": 1.53, "DD-PBE0": 1.5}, "r²SCAN": {"lowest_site": {"film's_bonds_changed": "none", "neighbours_Å": "O 1.92, O 1.99, O 2.10, O 2.20, O 2.24, O 2.26", "guest's_Bader_charge_e": 1.34, "cell's_moment_μB": 2.0, "guest's_Hirshfeld_moment_μB": 1.67, "highest_filled_level": {"over_the_film's_valence_edge_eV": 0.19, "share_on_the_guest": 0.36}, "lowest_empty_level": {"over_the_film's_valence_edge_eV": 2.83, "share_on_the_guest": 0.76}, "film's_strain_energy_eV": 2.13, "atoms_within_3.6_Å_of_the_guest_xyz": "O 0.70 1.37 1.15; O -0.94 -1.30 -1.18; O -0.47 -0.68 1.93; O 1.41 -1.69 -0.10; O -1.23 1.73 -0.70; O 1.24 1.38 -1.29; Ta 0.76 -2.04 -1.88; Ta 0.44 2.89 -0.15; Ta 0.67 0.71 2.93; O 1.46 -0.71 -2.87; Ta -2.36 -1.15 2.28; O -2.56 0.76 2.29"}, "highest_top": {"distance_from_the_lowest_site_Å": 8.5, "film's_bonds_changed_since_then": "none", "neighbours_Å": "O 2.00, O 2.03, O 2.25, O 2.33, O 2.37", "guest's_Bader_charge_e": 1.33, "cell's_moment_μB": 2.0, "guest's_Hirshfeld_moment_μB": 1.71, "lowest_empty_level": {"over_the_film's_valence_edge_eV": 1.77, "share_on_the_guest": 0.86}, "film's_strain_energy_eV": 2.25, "atoms_within_3.6_Å_of_the_guest_xyz": "O 1.87 0.48 -0.53; O -0.07 -0.58 -1.94; O -1.30 -1.84 -0.08; O 0.35 -0.70 2.20; O -0.86 2.18 -0.40; Ta 1.71 0.04 -2.37; Ta -2.00 -1.28 -1.74; O -2.56 0.45 -1.55; O 1.09 -2.83 0.60; O -1.12 1.54 2.66; Ta 1.78 -2.02 2.07; O 0.91 1.73 -2.96; O 3.16 -1.01 1.32; Ta -1.14 -0.19 3.38"}, "hops": [{"top_eV": 0.66, "neighbours_at_the_top_Å": "O 1.86, O 1.86, O 1.98", "next_site_eV": 0.07, "neighbours_there_Å": "O 1.93, O 1.95, O 1.97, O 1.97", "guest_moves_Å": 2.1, "film's_largest_move_Å": 0.5}, {"top_eV": 1.15, "neighbours_at_the_top_Å": "O 1.91, O 1.92, O 1.95, O 2.10", "next_site_eV": 0.41, "neighbours_there_Å": "O 1.95, O 2.06, O 2.07, O 2.11, O 2.12, O 2.16", "guest_moves_Å": 2.6, "film's_largest_move_Å": 0.3, "lesser_sites_passed": 1}, {"top_eV": 0.94, "top_is": "the highest point of a pull or a band, as no saddle converged", "neighbours_at_the_top_Å": "O 1.89, O 1.92, O 1.95, O 2.13", "next_site_eV": 0.63, "neighbours_there_Å": "O 1.90, O 1.96, O 1.96, O 2.00", "guest_moves_Å": 1.5, "film's_largest_move_Å": 0.3}, {"top_eV": 0.98, "neighbours_at_the_top_Å": "O 1.95, O 1.97, O 1.99, O 2.00", "next_site_eV": 0.49, "neighbours_there_Å": "O 1.98, O 2.00, O 2.00, O 2.02, O 2.05", "guest_moves_Å": 2.3, "film's_largest_move_Å": 0.3, "lesser_sites_passed": 1}, {"top_eV": 1.37, "neighbours_at_the_top_Å": "O 1.96, O 1.97, O 1.97, O 2.01", "next_site_eV": 0.86, "neighbours_there_Å": "O 2.01, O 2.02, O 2.04, O 2.04, O 2.18", "guest_moves_Å": 2.7, "film's_largest_move_Å": 0.2, "lesser_sites_passed": 1}, {"top_eV": 1.45, "neighbours_at_the_top_Å": "O 2.00, O 2.03, O 2.25, O 2.33, O 2.37", "next_site_eV": 0.54, "neighbours_there_Å": "O 1.89, O 1.92, O 1.96, O 2.06", "guest_moves_Å": 2.8, "film's_largest_move_Å": 0.3, "lesser_sites_passed": 2}], "film's_bonds_changed_at_the_end": "none", "lasting_change_in_the_film_eV": 0.0}}, "cell 2": {"search": "276 pulls and 18 bands met 110 sites and 20 converged saddles, in 8,900 force calls, of which the last 4,333 gained little or nothing.", "barrier_eV": {"r²SCAN": 1.42, "r²SCAN+rVV10": 1.41, "PBEsol": 1.28, "HSE06": 1.49, "DD-PBE0": 1.47}, "r²SCAN": {"lowest_site": {"film's_bonds_changed": {"broken": {"Ta–O": 1}, "made": {"Ta–O": 2}}, "neighbours_Å": "O 1.98, O 2.00, O 2.04, O 2.07, O 2.12", "guest's_Bader_charge_e": 1.35, "cell's_moment_μB": 2.0, "guest's_Hirshfeld_moment_μB": 1.69, "highest_filled_level": {"over_the_film's_valence_edge_eV": 0.18, "share_on_the_guest": 0.66}, "lowest_empty_level": {"over_the_film's_valence_edge_eV": 3.0, "share_on_the_guest": 0.74}, "film's_strain_energy_eV": 2.42, "atoms_within_3.6_Å_of_the_guest_xyz": "O -1.39 0.40 -1.34; O -0.85 1.13 1.41; O 1.34 -0.32 1.50; O -1.41 -1.35 0.68; O 0.69 1.72 -1.03; Ta 0.59 1.32 2.71; Ta -2.31 -0.18 2.03; O 0.65 -3.02 0.06; O 1.82 2.19 1.30; Ta -1.11 2.45 -1.63; O 3.18 0.50 -0.34; O -0.67 -0.65 3.26; Ta 2.51 2.25 -0.62; Ta -1.38 -3.24 0.22"}, "highest_top": {"distance_from_the_lowest_site_Å": 10.4, "film's_bonds_changed_since_then": {"broken": {"Ta–O": 2}, "made": {"Ta–O": 1}}, "neighbours_Å": "O 1.84, O 1.84, O 1.92", "guest's_Bader_charge_e": 1.25, "cell's_moment_μB": 2.0, "guest's_Hirshfeld_moment_μB": 1.65, "highest_filled_level": {"over_the_film's_valence_edge_eV": -0.28, "share_on_the_guest": 0.39}, "lowest_empty_level": {"over_the_film's_valence_edge_eV": 1.38, "share_on_the_guest": 0.85}, "film's_strain_energy_eV": 1.92, "atoms_within_3.6_Å_of_the_guest_xyz": "O -1.21 1.07 -0.89; O 1.69 -0.37 0.64; O -0.12 -1.90 0.26; O 1.30 1.53 -1.70; O -0.13 -0.65 2.68; Ta 2.67 0.94 -0.37; Ta -2.84 0.57 -0.04; Ta 1.12 -1.98 1.89; O -2.53 -0.40 1.59; O 1.98 2.27 0.94; O -2.76 -1.32 -0.96; O -0.26 3.33 0.28; Ta -1.24 -3.03 -0.85; Ta -0.45 2.97 -1.61; O -0.80 -2.29 -2.49; O -1.02 1.94 2.72"}, "hops": [{"top_eV": 1.06, "neighbours_at_the_top_Å": "O 1.81, O 1.86, O 1.99", "next_site_eV": 0.59, "neighbours_there_Å": "O 1.89, O 1.99, O 2.02, O 2.03, O 2.05", "guest_moves_Å": 3.7, "film's_largest_move_Å": 1.2, "lesser_sites_passed": 6}, {"top_eV": 1.04, "neighbours_at_the_top_Å": "O 1.90, O 1.92, O 1.95, O 1.99", "next_site_eV": 0.66, "neighbours_there_Å": "O 1.92, O 1.96, O 1.98, O 1.98, O 2.18", "guest_moves_Å": 0.6, "film's_largest_move_Å": 0.9}, {"top_eV": 1.01, "top_is": "the highest point of a pull or a band, as no saddle converged", "neighbours_at_the_top_Å": "O 1.84, O 1.86, O 1.91, O 2.37", "next_site_eV": 0.25, "neighbours_there_Å": "O 2.01, O 2.09, O 2.09, O 2.12, O 2.20", "guest_moves_Å": 2.6, "film's_largest_move_Å": 0.6, "lesser_sites_passed": 1}, {"top_eV": 1.25, "top_is": "the highest point of a pull or a band, as no saddle converged", "neighbours_at_the_top_Å": "O 1.92, O 1.94, O 2.22, O 2.48", "next_site_eV": 0.37, "neighbours_there_Å": "O 1.95, O 1.97, O 1.98, O 1.98", "guest_moves_Å": 2.7, "film's_largest_move_Å": 0.6, "lesser_sites_passed": 2}, {"top_eV": 0.96, "neighbours_at_the_top_Å": "O 1.97, O 2.01, O 2.03, O 2.06, O 2.28", "next_site_eV": 0.71, "neighbours_there_Å": "O 1.94, O 2.00, O 2.01, O 2.02, O 2.12", "guest_moves_Å": 2.1, "film's_largest_move_Å": 0.3, "lesser_sites_passed": 1}, {"top_eV": 1.42, "neighbours_at_the_top_Å": "O 1.84, O 1.84, O 1.92", "next_site_eV": 0.09, "neighbours_there_Å": "O 1.96, O 1.98, O 1.99, O 2.01, O 2.23", "guest_moves_Å": 2.2, "film's_largest_move_Å": 0.9}], "film's_bonds_changed_at_the_end": {"broken": {"Ta–O": 4}, "made": {"Ta–O": 1}}, "lasting_change_in_the_film_eV": 0.0}}, "cell 3": {"search": "230 pulls and 13 bands met 98 sites and 18 converged saddles, in 7,546 force calls, of which the last 3,674 gained little or nothing.", "barrier_eV": {"r²SCAN": 1.66, "r²SCAN+rVV10": 1.68, "PBEsol": 1.44, "HSE06": 1.62, "DD-PBE0": 1.62}, "r²SCAN": {"lowest_site": {"film's_bonds_changed": "none", "neighbours_Å": "O 1.98, O 1.98, O 2.03, O 2.03, O 2.10, O 2.47", "guest's_Bader_charge_e": 1.36, "cell's_moment_μB": 2.0, "guest's_Hirshfeld_moment_μB": 1.68, "highest_filled_level": {"over_the_film's_valence_edge_eV": 0.07, "share_on_the_guest": 0.59}, "lowest_empty_level": {"over_the_film's_valence_edge_eV": 2.88, "share_on_the_guest": 0.75}, "film's_strain_energy_eV": 1.71, "atoms_within_3.6_Å_of_the_guest_xyz": "O -0.85 -1.67 -0.63; O -0.39 0.72 1.81; O -1.28 0.92 -1.28; O 1.87 -0.64 0.46; O 1.19 1.66 -0.50; O 0.98 -0.48 -2.21; Ta 0.26 1.55 -2.38; Ta 2.64 1.35 0.61; Ta 0.13 -2.29 -2.15; O -2.47 -1.38 1.50; Ta -1.70 -0.32 2.83; O -0.15 -1.70 2.89; O 2.27 1.03 2.42; Ta 2.59 -2.31 0.75"}, "highest_top": {"distance_from_the_lowest_site_Å": 9.7, "film's_bonds_changed_since_then": {"broken": {"Ta–O": 1}}, "neighbours_Å": "O 1.84, O 1.91, O 1.94", "guest's_Bader_charge_e": 1.27, "cell's_moment_μB": 2.0, "guest's_Hirshfeld_moment_μB": 1.68, "highest_filled_level": {"over_the_film's_valence_edge_eV": -0.21, "share_on_the_guest": 0.49}, "lowest_empty_level": {"over_the_film's_valence_edge_eV": 1.52, "share_on_the_guest": 0.87}, "film's_strain_energy_eV": 2.11, "atoms_within_3.6_Å_of_the_guest_xyz": "O 0.99 0.46 -1.49; O -0.42 -0.08 1.86; O -1.78 -0.77 -0.06; O 2.38 -0.69 0.45; O 1.65 1.83 1.20; O 0.36 -2.59 0.85; Ta -1.33 -2.07 1.27; Ta 2.74 1.01 -0.43; Ta 0.22 1.51 2.63; O -1.77 0.35 -2.47; O -0.10 -2.02 -2.30; Ta -0.06 -0.28 -3.10; O -0.80 2.89 1.58"}, "hops": [{"top_eV": 1.03, "top_is": "the highest point of a pull or a band, as no saddle converged", "neighbours_at_the_top_Å": "O 1.82, O 1.84, O 2.16, O 2.31, O 2.46", "next_site_eV": 0.63, "neighbours_there_Å": "O 1.98, O 2.00, O 2.03, O 2.10, O 2.17", "guest_moves_Å": 2.8, "film's_largest_move_Å": 0.6, "lesser_sites_passed": 2}, {"top_eV": 1.61, "neighbours_at_the_top_Å": "O 1.91, O 1.93, O 1.96, O 2.24, O 2.26", "next_site_eV": 1.08, "neighbours_there_Å": "O 1.87, O 1.91, O 1.97, O 2.07", "guest_moves_Å": 2.9, "film's_largest_move_Å": 0.6, "lesser_sites_passed": 2}, {"top_eV": 1.51, "neighbours_at_the_top_Å": "O 1.88, O 1.92, O 1.99", "next_site_eV": 1.34, "neighbours_there_Å": "O 1.91, O 1.97, O 2.06, O 2.13", "guest_moves_Å": 1.3, "film's_largest_move_Å": 0.5, "lesser_sites_passed": 1}, {"top_eV": 1.61, "neighbours_at_the_top_Å": "O 1.90, O 1.99, O 2.06, O 2.38", "next_site_eV": 1.11, "neighbours_there_Å": "O 1.90, O 1.98, O 1.98, O 2.07", "guest_moves_Å": 1.5, "film's_largest_move_Å": 0.4}, {"top_eV": 1.59, "neighbours_at_the_top_Å": "O 1.96, O 1.98, O 2.04, O 2.13", "next_site_eV": 0.46, "neighbours_there_Å": "O 1.97, O 2.00, O 2.01, O 2.05, O 2.06", "guest_moves_Å": 2.4, "film's_largest_move_Å": 0.3, "lesser_sites_passed": 1}, {"top_eV": 1.66, "neighbours_at_the_top_Å": "O 1.84, O 1.91, O 1.94", "next_site_eV": 1.11, "neighbours_there_Å": "O 1.89, O 1.90, O 2.03, O 2.24", "guest_moves_Å": 3.2, "film's_largest_move_Å": 0.6, "lesser_sites_passed": 2}], "film's_bonds_changed_at_the_end": {"broken": {"Ta–O": 1}}, "lasting_change_in_the_film_eV": 0.0}}}, "run_times": ["further relaxations at one charge, in r²SCAN at the searches' cutoff, in our DFT code, 3 runs (106 atoms): 137 to 148 s each on one H100.", "a stretch of the search for hops, in r²SCAN at the searches' cutoff, in our DFT code, 3 runs (106 atoms): 1,810 to 2,730 s each on one H100.", "bands that could complete a lower chain, in r²SCAN at the searches' cutoff, in our DFT code, 2 runs (106 atoms): 64 to 118 s each on one H100.", "single points in r²SCAN, with the search for lower states, in our DFT code, 9 runs (105 to 106 atoms): 276 to 1,741 s each on 8 vCPUs (AMD EPYC 9755).", "single points in r²SCAN, then r²SCAN+rVV10, then PBEsol, with the search for lower states, in our DFT code, 9 runs (106 atoms): 385 to 1,008 s each on 8 vCPUs (AMD EPYC 9755).", "single points in HSE06, then DD-PBE0, with the search for lower states, in our DFT code, 9 runs (106 atoms): 34 to 58 s each on one H100.", "relaxations of the film with the guest taken out, in r²SCAN at the searches' cutoff, in our DFT code, 3 runs (105 atoms): 177 to 378 s each on 4 vCPUs (AMD EPYC 9755)."]}